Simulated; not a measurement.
{"property": "adsorption energy", "adsorbate": "SiH3(NMe2)", "adsorbate_name": "(dimethylamino)silane", "adsorbate_formula": "C2H9NSi", "surface": "Cu(100), with half a layer of Cl in fourfold hollows (c(2×2))", "definition": "The energy of the slab with one adsorbate, less those of the relaxed clean slab and the free adsorbate, so that a negative one means binding. It has no zero-point, thermal or spin–orbit term.", "method": "Plane-wave PAW DFT, with a dipole correction and Gaussian smearing of 0.2 eV, extrapolated to none. r²SCAN+rVV10 relaxed the slabs at a cutoff of 570 eV with a shifted 2×2 mesh, and their energies are single points with a shifted 4×4 mesh. rev-vdW-DF2 and vdW-DF2 each relaxed the lowest structure and its references again, with no search of its own (so a looser form may be lower in it) and with the slab scaled to its own lattice, at 510 eV (570 for vdW-DF2). The free adsorbate is in a box, at Γ with 0.01 eV of smearing, relaxed from a conformer that the learned potential OrbMol chose. The DFT code's cutoffs are the middle of a smooth edge, and its single points have its search for lower electronic states. The slab's runs have no spin.", "slab": "The slab was cut from the bulk crystal, with 4 atomic layers. The lowest 2 are held at the bulk's places. Its cell has 64 Cu and 8 Cl, and one adsorbate on one side, which is 0.99 per nm².", "search": "The learned potential PET-MAD with D3 and another learned potential proposed poses from 240 starts and 48 further moves. DFT took a few steps in 10 trials, and went on to relax 4. The search was for the whole molecule, and didn't look for its reactions, whose products may lie much lower. Starts were put in contact, so a barrier may lie between the gas and a structure here.", "known_errors": "This sort of face wasn't checked against measurements. On others r²SCAN+rVV10 mostly bound small adsorbates too strongly, with mean errors of 23% for atoms, radicals and CO on bare metals, 31% for other molecules there and 41% on bare conducting compounds. Against the RPA on its own structures, on Cu, Ru, Mo and TiN, r²SCAN+rVV10 bound molecules more strongly by 0.42 eV on average (44%, in 38 cases), and atoms and radicals by 0.45 eV (12%, in 17). rev-vdW-DF2 did so by 21% and 13%. In 70 random cases, two searches that were at least as thorough as this one differed by over 0.05 eV in five (by up to 1.2 eV, or about 50%), and in a sixth only one of them found a minimum with the molecule whole. So a lower structure is missed in a few per cent or more. In 25 cases, 1.3 to 2 times the area moved the energy by 0.02 eV on average (1%), and 0.19 at most. On ten metallic faces two more held layers moved CO's and O's energies by 0.06 eV on average (2%), and by 0.13 at most.", "doubts": ["Some of these results are doubtful; see the notes after them."], "adsorption_energy_eV": {"r²SCAN+rVV10": -0.38, "rev-vdW-DF2": -0.36, "vdW-DF2": -0.43}, "agreement": "The 3 functionals agree on the sign. They span 0.07 eV, or 18% of r²SCAN+rVV10's value.", "in_r²SCAN+rVV10": {"geometry": {"about": "A bond here is a distance within 0.4 Å of the sum of two covalent radii, or 0.3 Å with H.", "binding": "No atom of it is within bonding distance of the surface, and it has no ordinary hydrogen bond.", "pair_that_comes_nearest_to_a_bond_ang": {"adsorbate H to surface Cl": 2.88}, "height_of_its_lowest_C_over_the_outermost_Cl_ang": 2.73, "largest_move_in_the_slab_but_for_H_ang": {"Cl": 0.01}, "shortest_distance_to_its_periodic_images_ang": 5.79}, "parts_of_the_energy_eV": {"straining_the_slab": 0.0, "straining_the_adsorbate": 0.01, "between_its_periodic_images_without_the_slab": 0.0, "joining_the_two_in_those_shapes": -0.39}, "rVV10's_term_within_the_whole_eV": -0.29, "bader_charges_e": {"net_on_the_adsorbate's_atoms": 0.06}, "dipole_of_the_free_adsorbate_debye": 1.03, "work_function_clean_and_covered_eV": [5.36, 5.17], "structure": {"about": "In Å, from the slab's nearest atom, with z along the outward normal.", "cell_ang": [[10.07, 0.0, 0.0], [0.0, 10.07, 0.0], [0.0, 0.0, 28.0]], "adsorbate": ["Si -2.14 -0.58 3.17", "H -2.26 0.44 4.23", "H -3.13 -1.67 3.35", "H -2.46 0.10 1.87", "C -0.27 -2.59 2.74", "N -0.58 -1.28 3.27", "C 0.60 -0.47 3.52", "H 0.44 -3.11 3.40", "H 0.19 -2.53 1.74", "H -1.17 -3.19 2.67", "H 1.26 -0.97 4.24", "H 1.18 -0.29 2.61", "H 0.32 0.50 3.94"], "nearest_atoms_of_the_slab": ["Cl 0.00 0.00 0.00", "Cl 2.52 -2.52 0.01", "Cl 0.00 -5.04 0.01", "Cl -2.53 -2.52 0.00", "Cl -2.52 2.53 0.01", "Cl -5.04 0.00 0.01", "Cu 1.25 -3.78 -1.64", "Cu 1.26 -1.26 -1.65", "Cu -1.26 -3.78 -1.64", "Cu -1.26 1.26 -1.64", "Cu -1.26 -1.26 -1.64"]}}, "as_the_other_functionals_relaxed_it": {"rev-vdW-DF2": {"lattice_longer_by_percent": 1.3, "distance_from_its_H_to_Cl_ang": 2.89}, "vdW-DF2": {"lattice_longer_by_percent": 5.4, "distance_from_its_H_to_Cl_ang": 2.98}}, "orbital_levels_from_the_vacuum_eV": {"about": "An empty level within 1.2 eV of the vacuum is left out.", "r²SCAN+rVV10": {"free_adsorbate": {"highest_filled": -5.36}}}, "notes_on_the_results": {"doubts": ["In vdW-DF2 an atom of the slab far from the adsorbate moved by 0.2 Å, so that value may depend on the size of the cell, and compare two forms of the slab."]}, "runs_below": "They are those on the slab with its adsorbate, and any that ran out of memory. The references' had like inputs, and are left out with their warnings. The first steps were stopped after six on purpose, which the DFT code can call a failure.", "run_times": ["relaxations with a learned potential, and not DFT (85 atoms): 37 s on one shared H100.", "search for poses with the learned potential PET-MAD-S 1.6.0 and D3 (85 atoms): 1,219 s on 16 vCPUs (AMD EPYC).", "r²SCAN+rVV10 first steps from several poses in the DFT code, 3 runs (85 atoms): 1,107 to 3,144 s each on 8 vCPUs (Intel Xeon).", "r²SCAN+rVV10 relaxation, 4 runs (85 atoms): 127 to 267 s each on 8 vCPUs (Intel Xeon).", "r²SCAN+rVV10 single point, 4 runs (85 atoms): 470 to 784 s each on 16 vCPUs (Intel Xeon).", "rev-vdW-DF2 relaxation (85 atoms): 470 s on 8 vCPUs (AMD EPYC).", "rev-vdW-DF2 single point (85 atoms): 201 s on 16 vCPUs (Intel Xeon).", "vdW-DF2 relaxation (85 atoms): 1,529 s on 8 vCPUs (Intel Xeon).", "vdW-DF2 single point (85 atoms): 171 s on 16 vCPUs (Intel Xeon)."]}